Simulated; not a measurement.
{"formula": "Ba4BiInO8", "space_group": "Cmmm", "property": "vacancy", "of": {"defect": "Ba vacancy", "site": ["Ba", "4j", 0, 0.1472, 0.5], "charge": 0}, "method": {"name": "r²SCAN supercell, relaxed in a fixed cell", "program": "dft", "known_error": "In 25 pure metals the vacancy's energy was 0.3 eV from the measured one on average and up to 1.1 eV off, and five vacancies other than O's in compounds with a gap were 0.2 to 1.1 eV too low; no alloy or metallic compound was checked, and of magnetic compounds only two oxides, whose O vacancies were 0.3 and 0.9 eV too high."}, "notes": ["It is in a supercell of 84 atoms that repeats every 12.1 Å.", "In the compound the chemical potential of Ba is at most its element's, and wherever it is lower, the vacancy costs less by as much.", "Only the neutral defect was calculated, though in a crystal with a gap a charged one may cost less.", "An element's sites are numbered in the order in which the structure lists them.", "The values leave out spin–orbit coupling.", "The remaining notes are on the crystal's structure and ground state.", "The gap of an oxide of Zn, Cd, In or tetravalent Sn in r²SCAN is often half the real one."], "values": {"formation_energy_with_its_atom_put_in_its_element_eV": 8.15, "element_as": "bcc Ba (space group Im-3m)", "change_of_net_moment_muB": 0.0}, "structure": {"cell": {"a": 6.022, "b": 13.324, "c": 6.026}, "sites": [["Ba", "4i", 0, 0.3556, 0], ["Ba", "4j", 0, 0.1472, 0.5], ["Bi", "2a", 0, 0, 0], ["In", "2c", 0.5, 0, 0.5], ["O", "4i", 0, 0.1596, 0], ["O", "4j", 0, 0.3395, 0.5], ["O", "8o", 0.2465, 0, 0.2436]], "relaxed_in": "r²SCAN", "starting_structure": "a calculated one, made by putting other elements into a structure from the Materials Project or the Crystallography Open Database and relaxing it with the learned potential PET-OMat"}, "ground_state": {"method": "r²SCAN", "program": "dft", "energy_above_hull_meV_per_atom": 0, "magnetic_order": "none"}, "notes_on_the_results": {"notes": ["Of the sites that DFT relaxed, the cheapest is Ba2. With no atom moved, it would take 10.14 eV in a run without spin, and perhaps far less with spin. In the unrelaxed cell, electrons or holes crowd the bands, for which our own rough estimate has taken 0.13 eV off. Without such corrections, relaxing gains 2.12 eV.", "Relaxing moves the nearest atoms: 9 O by between 0.47 Å inwards and 0.30 Å outwards. That counts only the distance from the site, and the whole move is up to 2.71 Å. The distances that shorten by 0.4 Å or more, to under 3.6 Å, are 1 Ba–O from 3.02 to 2.51 Å, 1 Ba–O from 4.99 to 2.67 Å, 1 O–O from 3.84 to 1.49 Å, 1 In–O from 5.43 to 2.98 Å, 1 O–O from 5.01 to 3.08 Å, 1 O–O from 3.85 to 3.36 Å and 2 more, which may include new bonds.", "The crystal's gap in r²SCAN is 1.92 eV, and the vacancy leaves 4.0 electrons in it, about 0.5 eV above the valence band.", "A learned potential (PET-OMat) gave DFT its first guesses. It also pushed the atoms around this vacancy to look for other minima, and the lowest that it reached in that way led DFT to the form that counts. Such a search can miss a still lower one. Eight further starting structures for DFT had a new bond between two of the vacancy's anions. Those gave no clearly lower form. Also relaxed: Ba1 from its first guess, 0.24 eV higher (its largest move is O's 0.29 Å); Ba2 from its first guess, 0.51 eV higher (its largest move is O's 0.30 Å); Ba1 from a starting structure with bonded anions, 0.64 eV higher (its largest move is O's 1.41 Å and its shortest new contact is O–O at 1.51 Å); Ba2 from a starting structure with bonded anions, 1.01 eV higher; Ba1 from a starting structure with bonded anions, 1.52 eV higher; Ba2 from a starting structure with bonded anions, 1.62 eV higher; Ba1 from a starting structure with bonded anions, 1.94 eV higher; Ba1 from a starting structure with bonded anions, 1.99 eV higher; Ba2 from a starting structure with bonded anions, 2.12 eV higher; Ba2 from a starting structure with bonded anions, 2.39 eV higher."]}, "run_times": {"this_property": ["The learned potential PET-OMat, relaxations of a supercell with a vacancy (83 atoms, 2 defect positions): 1.9 min on 16 vCPUs (AMD EPYC).", "r²SCAN relaxation in a fixed cell, 16 runs (9 k-points): from 36 s (83 atoms, 5 steps) to 2.0 min (83 atoms, spin-polarised, 8 steps) on 16 vCPUs (AMD EPYC), summing to 22 min.", "r²SCAN single point, 28 runs: from 27 s (83 atoms, 9 k-points) to 5.1 min (83 atoms, 9 k-points, spin-polarised) on 16 vCPUs, summing to 32 min.", "r²SCAN single point, 2 runs (14 atoms): 9 s (54 k-points) and 12 s (96 k-points) on 4 vCPUs (AMD EPYC).", "Together these used 15 vCPU-hours.", "Its runs, timed or not, include those on the perfect crystal, but not any shared ones behind its element's energy."]}}